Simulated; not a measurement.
{"formula": "HfO2", "space_group": "I4_1/amd", "property": "Seebeck coefficient against doping and temperature", "of": {"carriers": "holes"}, "method": {"name": "Boltzmann equation at a constant relaxation time, on HSE06's bands with spin–orbit coupling, as our own script fitted them to its levels and r²SCAN's", "program": "The DFT code and BoltzTraP2 26.3.1", "known_error": "In our only tests with gaps over 1 eV in r²SCAN, on three oxides and TiCoSb, whose gaps reach 2.2 eV, it fell short of all 14 measured coefficients, typically by a third."}, "notes": ["BoltzTraP2 interpolated the bands from 215 k-points that symmetry leaves distinct, and misses further points near the edges by about 1 meV.", "Each mass is that of one parabolic band with as many holes and the same conductivity or Seebeck coefficient.", "The values without an axis are for grains of all orientations side by side.", "While one sign of carrier conducts, the coefficient depends on how the relaxation time changes with energy, and not on its length. The second set of values has scattering in proportion to the density of states, which in doped crystals missed measurements by more, nearly always falling short, and sometimes had the wrong sign.", "Doping only moves the Fermi level in the static crystal's bands, which is crude at 10²¹ per cm³. Phonon drag and polarons are left out, and whether the crystal can be so doped or so heated isn't calculated.", "The remaining notes are on the crystal's structure and ground state.", "The gap in r²SCAN is typically 20 to 30% too narrow, by our tests."], "caution": "Some of these results are doubtful; see the notes after them.", "structure": {"origin_choice": 2, "cell": {"a": 3.993, "c": 10.546}, "sites": [["Hf", "4a", 0, 0.75, 0.125], ["O", "8e", 0, 0.25, 0.0771]], "relaxed_in": "r²SCAN", "starting_structure": "a calculated one from the Open Quantum Materials Database"}, "values": {"net_doping_per_cm3": [1e+18, 1e+19, 1e+20, 1e+21], "seebeck_coefficient_microvolt_per_K": {"300 K": [691, 494, 306, 157], "600 K": [825, 626, 430, 242], "900 K": [874, 675, 477, 282]}, "seebeck_coefficient_with_scattering_by_density_of_states_microvolt_per_K": {"300 K": [558, 360, 174, 48], "600 K": [707, 509, 314, 144], "900 K": [790, 592, 395, 210]}, "seebeck_coefficient_by_axis_microvolt_per_K": {"a": {"300 K": [680, 483, 296, 158], "600 K": [827, 629, 432, 247], "900 K": [877, 679, 481, 286]}, "c": {"300 K": [729, 531, 335, 156], "600 K": [817, 619, 421, 228], "900 K": [862, 664, 466, 269]}}, "conductivity_over_relaxation_time_1e18_per_ohm_m_s": {"300 K": [0.018, 0.18, 1.7, 14], "600 K": [0.012, 0.12, 1.2, 12], "900 K": [0.01, 0.1, 1.0, 9.7]}, "conductivity_over_relaxation_time_by_axis_1e18_per_ohm_m_s": {"a": {"300 K": [0.021, 0.21, 2.0, 16], "600 K": [0.014, 0.14, 1.4, 13], "900 K": [0.012, 0.12, 1.2, 11]}, "c": {"300 K": [0.012, 0.12, 1.2, 12], "600 K": [0.0091, 0.091, 0.91, 8.5], "900 K": [0.007, 0.07, 0.7, 6.7]}}, "fermi_level_below_the_valence_band_top_eV": {"300 K": [-0.13, -0.07, -0.01, 0.07], "600 K": [-0.35, -0.23, -0.11, 0.02], "900 K": [-0.59, -0.41, -0.23, -0.05]}, "conductivity_mass_in_electron_masses": {"300 K": [1.6, 1.6, 1.6, 2.0], "600 K": [2.3, 2.3, 2.3, 2.4], "900 K": [2.8, 2.8, 2.8, 2.9]}, "seebeck_mass_in_electron_masses": {"300 K": [4.6, 4.6, 4.9, 6.5], "600 K": [6.5, 6.5, 6.6, 6.8], "900 K": [6.3, 6.3, 6.3, 6.3]}, "highest_power_factor_over_relaxation_time_1e10_W_per_m_K2_s": {"300 K": 35, "600 K": 68, "900 K": 77}, "doping_at_that_power_factor_per_cm3": {"300 K": 1e+21, "600 K": 1e+21, "900 K": 1e+21}, "seebeck_coefficient_at_that_power_factor_microvolt_per_K": {"300 K": 157, "600 K": 242, "900 K": 282}, "gap_of_these_bands_eV": 6.12}, "ground_state": {"method": "r²SCAN", "program": "dft", "energy_above_hull_meV_per_atom": 33, "magnetic_order": "none"}, "notes_on_the_results": {"notes": ["The bands are r²SCAN's, corrected by a fit to HSE06's own levels at 46 k-points. Near the edges the fit misses a point that is left out of it by about 2 meV, on average.", "The bands have a gap of 6.12 eV, against a gap of 5.02 eV in r²SCAN with spin–orbit coupling.", "Within 0.3 eV of their top, the valence bands have maxima at the zone-boundary point k = (0, 0, 1) (one valley, shared by 2 bands) and at a point near k = (0.42, 0.42, 0) (4 valleys, 0.04 eV lower). Here k is in the reciprocal axes of the conventional cell. Valleys with a barrier of under 15 meV between them count as one.", "The highest power factor is sought among the dopings of 10¹⁷ to 10²¹ per cm³ that give the coefficient the carriers' own sign, and leave the Fermi level within 0.5 eV of the gap. At 300, 600 and 900 K it is still rising at one of those limits.", "The remaining notes are on the crystal's structure and ground state.", "The crystal lies 33 meV per atom above another structure of this formula, a measured one (COD 1528988) in space group P2_1/c."]}, "run_times": {"this_property": ["r²SCAN+SOC single point with band energies, 4 runs (6 atoms, 128 k-points): from 13 s (bands at 12 k-points) to 31 s (bands at 60 k-points) on 4 vCPUs (Intel Xeon), summing to 79 s.", "r²SCAN+SOC single point with band energies (6 atoms, 128 k-points, bands at 163 k-points): 15 s on 16 vCPUs (Intel Xeon).", "Gaussian-process model of a hybrid's correction to the bands, 3 runs: 3 s each on 4 vCPUs (Intel Xeon), summing to 9 s.", "HSE06+SOC single point with band energies, 2 runs (6 atoms, 75 k-points, light settings): 55 s (bands at 19 k-points) and 69 s (bands at 15 k-points) on 16 vCPUs (Intel Xeon).", "BoltzTraP2, band interpolation and Boltzmann transport (6 atoms, 8 bands, 215 irreducible k-points): 11 s on 4 vCPUs (Intel Xeon).", "BoltzTraP2, band interpolation and search for valleys (6 atoms, 8 bands, 215 irreducible k-points): 5 s on 4 vCPUs (Intel Xeon).", "Together these used 44 vCPU-minutes."]}}